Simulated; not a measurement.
{"formula": "BaAg2Sn2", "space_group": "I4/mmm", "property": "surface energy and work function", "of": {"face": "(1 0 1)", "termination": "half a plane of Ba, with Ag at 1.12 Å beneath it as cut"}, "method": {"name": "r²SCAN on a slab", "program": "dft", "known_error": "In our r²SCAN tests, work functions were 0.2 eV too low on average and up to 0.7 (37 faces of 16 crystals), and five elements' mean surface energies within 21% of measurement; compounds' are untested."}, "notes": ["The surface stress is rough: in our test on one face of a metal, it went from 0.8 to 1.9 N/m with the mesh and the thickness.", "The cut leaves half of one plane on each side, and a face that ends in a whole plane can have very different values.", "The cut breaks 13.2 Ba–Ag (3.76 Å), 13.2 Ba–Sn (3.72 Å), 6.6 Ag–Ag (3.43 Å) and 6.6 Ag–Sn (2.82 Å) bonds per nm², for the two new faces together.", "The slab is bare and stoichiometric. A learned potential (PET-OMat) chose its cut and starting positions, from which r²SCAN relaxed it. A reconstruction may have been missed, and no other thickness was tried.", "The values leave out spin–orbit coupling."], "caution": "The crystal's structure or ground state is in some doubt; see the notes after the results.", "structure": {"cell": {"a": 4.85, "c": 11.504}, "sites": [["Ba", "2a", 0, 0, 0], ["Ag", "4d", 0, 0.5, 0.25], ["Sn", "4e", 0, 0, 0.3746]], "relaxed_in": "r²SCAN", "starting_structure": "a measured one from the Crystallography Open Database", "slab": {"atoms": 40, "thickness_A": 17.9, "surface_cell": {"a": 6.7, "b": 9.59, "gamma": 109.4}}}, "values": {"surface_energy_J_per_m2": 0.7, "work_function_eV": 2.67, "tensile_surface_stress_averaged_over_directions_N_per_m": 0.6, "outer_atoms_move_out_from_slab_middle_A": {"Ba": -0.28}}, "ground_state": {"method": "r²SCAN", "program": "dft", "energy_above_hull_meV_per_atom": 0, "magnetic_order": "none"}, "notes_on_the_results": {"notes": ["Another cut of this face gives 0.75 J/m², as the mean of its two sides.", "The remaining notes are on the crystal's structure and ground state.", "Learned potentials relaxed some other structures of this formula and put them higher, and DFT didn't calculate them, so one may still be lower."]}, "run_times": {"this_property": ["The learned potential PET-OMat, first guess at the structure, which DFT may not use (5 atoms): 8 s on 4 vCPUs (AMD EPYC).", "The learned potential PET-OMat, screening and relaxations of candidate slabs, 3 runs (at most 112 atoms): from 41 s (1 face) to 4.1 min (13 faces) on 16 vCPUs, summing to 5.5 min.", "r²SCAN relaxation in a fixed cell, 5 runs (cell with vacuum): from 58 s (20 atoms, 64 k-points, 4 steps) to 96 s (40 atoms, 24 k-points, 5 steps) on 16 vCPUs (AMD EPYC), summing to 6.4 min.", "r²SCAN single point, 8 runs: from 22 s (10 atoms, 768 k-points) to 1.7 min (40 atoms, 54 k-points, cell with vacuum) on 16 vCPUs (AMD EPYC), summing to 8.6 min.", "r²SCAN single point, 2 runs (5 atoms): 80 s (2,160 k-points) and 92 s (1,584 k-points) on 4 vCPUs (AMD EPYC).", "Together these used 5.7 vCPU-hours.", "These runs were for 5 cuts of its faces together."]}}